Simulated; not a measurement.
{"formula": "La4Ge3Si", "space_group": "Pmm2", "property": "relaxed structure and formation energy", "method": {"name": "r²SCAN", "program": "dft", "known_error": "On alloys and other crystals with few anions or none in our tests, it missed measured formation enthalpies by 0.05 eV per atom and volumes by 1.5% on average. Its competing phases and elements may have used any of our builds. Put on one zero, their energies agreed within 0.13 meV per atom in nine of ten, but about one magnetic run in fifty ended in another state."}, "notes": ["A learned potential took the relaxation's first steps, and DFT finished it. No distortion of lower symmetry was looked for, except any that an order of spins or orbitals brings, so the crystal may be unstable against one.", "The hull is built from a list of measured and predicted phases of these elements, in the same method. Most of those were relaxed by a learned potential and then loosely by DFT, which in a few left the potential's cell as it was.", "The states at the Fermi level are averaged over about 0.1 eV.", "A label such as La1 counts that element's sites, in the structure's order.", "The formation energy is relative to double hcp La, diamond Ge and diamond Si.", "Our list of phases has no other structure of this formula, so none was compared.", "r²SCAN can give a metal moments that are too large, or that the real one lacks, and can choose the wrong order."], "caution": "Some of these results are doubtful; see the notes after them.", "structure": {"cell": {"a": 4.095, "b": 4.582, "c": 11.403}, "sites": [["La", "1a", 0, 0, 0], ["La", "1b", 0, 0.5, 0.5007], ["La", "1c", 0.5, 0, 0.7196], ["La", "1d", 0.5, 0.5, 0.217], ["Ge", "1a", 0, 0, 0.2849], ["Ge", "1b", 0, 0.5, 0.789], ["Ge", "1c", 0.5, 0, 0.4343], ["Si", "1d", 0.5, 0.5, 0.9306]], "relaxed_in": "r²SCAN", "before_relaxation": {"source": "a guess, made by putting other elements into another crystal's structure, and relaxing or resizing it with learned potentials", "space_group": "Pmm2", "cell": {"a": 4.094, "b": 4.577, "c": 11.251}, "sites": [["La", "1a", 0, 0, 0], ["La", "1b", 0, 0.5, 0.499], ["La", "1c", 0.5, 0, 0.7237], ["La", "1d", 0.5, 0.5, 0.2191], ["Ge", "1a", 0, 0, 0.282], ["Ge", "1b", 0, 0.5, 0.7889], ["Ge", "1c", 0.5, 0, 0.4418], ["Si", "1d", 0.5, 0.5, 0.9343]]}}, "values": {"formation_energy_eV_per_atom": -0.896, "energy_above_hull_meV_per_atom": 23, "cohesive_energy_eV_per_atom": 4.9, "band_gap_eV": 0.0, "states_at_fermi_level_per_eV_per_atom": 0.52, "unenhanced_sommerfeld_coefficient_mJ_per_K2_per_mol_of_atoms": 1.23, "density_g_per_cm3": 6.22, "volume_Å3_per_atom": 26.74, "magnetic_order": "ferrimagnetic", "kind_of_order_is_decided_in_this_method": false, "net_moment_μB_per_formula_unit": 0.02, "dimensions_of_bonding": 3, "is_polar": true, "nearest_neighbours_Å": {"Ge–Si": 2.61, "Ge–Ge": 2.66, "La–Ge": 3.16, "La–Si": 3.17}, "neighbours": {"La1": "4 Si at 3.17 Å, 3 Ge (1 at 3.25 and 2 at 3.32 Å) and 6 La (2 at 3.80 and 4 at 3.95 Å)", "La2": "7 Ge (4 at 3.16, 1 at 3.29 and 2 at 3.36 Å) and 6 La (2 at 3.83 and 4 at 3.96 Å)", "La3": "5 Ge (4 at 3.17 and 1 at 3.25 Å), 2 Si at 3.32 Å and 6 La (2 at 3.80 and 4 at 3.96 Å)", "La4": "6 Ge (4 at 3.17 and 2 at 3.37 Å), 1 Si at 3.27 Å and 6 La (2 at 3.83 and 4 at 3.95 Å)", "Ge1 and Ge3": "2 Ge at 2.66 Å (100° apart) and 7 La at 3.16 to 3.37 Å", "Ge2": "2 Si at 2.61 Å (104° apart) and 7 La (4 at 3.17, 1 at 3.29 and 2 at 3.32 Å)", "Si": "2 Ge at 2.61 Å (104° apart) and 7 La (4 at 3.17, 1 at 3.27 and 2 at 3.32 Å)"}, "lowest_mixture_of_other_formulas": [{"formula": "La4Ge3", "space_group": "I-43d", "share_of_atoms": 0.438, "formation_energy_eV_per_atom": -0.974, "structure_is_by_analogy": true}, {"formula": "La3Ge2Si2", "space_group": "C2/m", "share_of_atoms": 0.438, "formation_energy_eV_per_atom": -0.859, "structure_is_from": "Alexandria"}, {"formula": "LaGe", "space_group": "Cmcm", "share_of_atoms": 0.125, "formation_energy_eV_per_atom": -0.942, "structure_is_from": "the Materials Project"}], "energy_above_that_mixture_meV_per_atom": 23}, "notes_on_the_results": {"notes": ["The relaxed crystal is itself among the listed phases, one built by analogy with a form of Ho₄Ge₃Si.", "The magnetic order is undecided, since a rougher run with opposed spins, which are slight within the atomic spheres, ended near or below parallel spins and wasn't followed up."]}, "run_times": {"relaxation_and_ground_state": ["The learned potential PET-MAD, first guess at the structure, which DFT may not use (8 atoms): 11 s on 4 vCPUs (AMD EPYC).", "r²SCAN single point, 10 runs (8 atoms): from 15 s (210 k-points, light settings) to 2.4 min (210 k-points, spin-polarised, light settings) on 4 vCPUs (AMD EPYC), summing to 12 min.", "r²SCAN single point, 2 runs (8 atoms, 432 k-points, spin-polarised): 26 to 27 s each on 16 vCPUs (AMD EPYC).", "r²SCAN relaxation, 2 runs (8 atoms, 192 k-points, 6 steps): 15 s and 31 s (spin-polarised) on 16 vCPUs (AMD EPYC).", "r²SCAN single point with band energies (8 atoms, 432 k-points, bands at 186 k-points, spin-polarised): 42 s on 16 vCPUs (AMD EPYC).", "Together these used 85 vCPU-minutes."]}}